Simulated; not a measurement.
{"formula": "CrAu8Ga2", "space_group": "C2/m", "property": "Bader charges", "method": {"name": "r²SCAN, with Bader's analysis of the density", "program": "our DFT code", "known_error": "In our tests on over 100 crystals, our DFT code's and VASP's mean charges of an element differed by 0.01 e in the median, and by about 0.3 e at most, in perchlorates, where our DFT code's match a calculation with all the electrons."}, "notes": ["Sites are numbered by element in the order of the structure's list, and are given only where an element's atoms differ by 0.05 e or more.", "A Bader charge is not an oxidation state: in a salt it's usually smaller, and in an alloy it also counts how the atoms share the space.", "Our own script averages the atoms' charges, and gives any maximum of the density on a bond between two like atoms of a non-metal or metalloid to those atoms.", "Electrons between the atoms, as in an electride, count as an atom's unless the density has a maximum there.", "The values leave out spin–orbit coupling.", "The remaining notes are on the crystal's structure and ground state.", "r²SCAN puts the magnetic metals Cr, Fe and Co too low in energy beside many of their compounds, so one that has been made can seem unstable, most of all where that element is among its competing phases.", "r²SCAN can give a metal moments that are too large, or that the real one lacks, and can choose the wrong order."], "caution": "The crystal's structure or ground state is in some doubt; see the notes after the results.", "structure": {"cell": {"a": 14.99, "b": 3.917, "c": 6.92, "beta": 110.04}, "sites": [["Cr", "2a", 0, 0, 0], ["Au", "4i", 0.1215, 0, 0.4439], ["Au", "4i", 0.1668, 0, 0.8817], ["Au", "4i", 0.3564, 0, 0.8377], ["Au", "4i", 0.4768, 0, 0.2828], ["Ga", "4i", 0.2798, 0, 0.3192]], "relaxed_in": "r²SCAN", "starting_structure": "a calculated one from the Alexandria database"}, "values": {"mean_charges_e": {"Cr": 1.03, "Au": -0.31, "Ga": 0.74}, "charges_of_unlike_sites_e": {"Au1": -0.37, "Au2": -0.33, "Au3": -0.33, "Au4": -0.23}, "mean_basin_volumes_Å3": {"Cr": 11.2, "Au": 19.3, "Ga": 12.5}}, "ground_state": {"method": "r²SCAN", "program": "our DFT code", "energy_above_hull_meV_per_atom": 48, "magnetic_order": "ferromagnetic", "kind_of_order_is_decided_in_this_method": false}, "notes_on_the_results": {"notes": ["The remaining notes are on the crystal's structure and ground state.", "The crystal's relaxation moved far from the starting structure.", "Started from a learned potential's guess instead, DFT relaxes the crystal into another form, with space group Immm and 17.42 Å³ per atom, which is 4 meV per atom lower."]}, "run_times": {"this_property": ["Our DFT code, r²SCAN single point with Bader charges (11 atoms, 600 k-points, spin-polarised): 61 s on 16 vCPUs (AMD EPYC)."]}}